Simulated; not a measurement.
{"formula": "BaRhGe3", "space_group": "I4mm", "property": "plasma frequency and Fermi velocity", "method": {"name": "r²SCAN", "program": "The DFT code and BoltzTraP2 26.3.1", "known_error": "In our tests on 28 metals, its plasma frequencies missed the measured ones by 13% in the median and were mostly too high, most of all in the magnets Fe and FeSn, at 1.7 and 2.6 times the measured."}, "notes": ["BoltzTraP2 interpolated the bands from 180 irreducible k-points. The sums over the Fermi surface are at 300 K, without spin–orbit coupling. The plasma frequency is Drude's, unscreened. All electrons are taken to have one mean free path λ, which isn't calculated. Correlations that make electrons heavier are left out."], "values": {"plasma_frequency_eV": 3.96, "rms_fermi_velocity_1e5_m_per_s": 6.07, "resistivity_times_mean_free_path_1e-16_ohm_m2": 20.3, "lowest_plasma_frequency_eV": 3.81, "highest_plasma_frequency_eV": 4.25, "resistivity_times_mean_free_path_along_best_axis_1e-16_ohm_m2": 16.6, "resistivity_times_mean_free_path_along_worst_axis_1e-16_ohm_m2": 22.8}, "structure": {"cell": {"a": 4.54, "c": 10.291}, "sites": [["Ba", "2a", 0, 0, 0], ["Rh", "2a", 0, 0, 0.3497], ["Ge", "2a", 0, 0, 0.5938], ["Ge", "4b", 0, 0.5, 0.2481]], "relaxed_in": "r²SCAN", "starting_structure": "a calculated one from the Materials Project"}, "ground_state": {"method": "r²SCAN", "program": "dft", "energy_above_hull_meV_per_atom": 11, "magnetic_order": "none"}, "notes_on_the_results": {"notes": ["The plasma frequency is 3.81 eV in the ab plane and 4.25 along c, with a root mean square of 3.96.", "The resistivity times λ is 22.8 × 10⁻¹⁶ Ω m² in the ab plane and 16.6 along c, with a harmonic mean of 20.3."]}, "run_times": {"this_property": ["r²SCAN single point with band energies, 3 runs (5 atoms, 400 k-points): from 9 s (bands at 84 k-points) to 17 s (bands at 320 k-points) on 4 vCPUs (AMD EPYC), summing to 39 s.", "BoltzTraP2, band interpolation and Boltzmann transport, 2 runs (5 atoms, 4 bands): 7 s (84 irreducible k-points) and 7 s (180 irreducible k-points) on 4 vCPUs (AMD EPYC).", "Together these used 3.5 vCPU-minutes."]}}